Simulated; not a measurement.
{"material": "amorphous Ga₀.₉Hf₀.₁O₁.₅₅ on GaN", "family": "amorphous insulators on GaN and silicon carbide", "design": {"channel": "GaN", "host": "Ga", "guest": "Hf", "share": 0.1, "nitrogen": 0}, "what": "one periodic stack of amorphous Ga₀.₉Hf₀.₁O₁.₅₅ and GaN(0001), with two interfaces", "formula": "Ga164Hf5H18N120O85", "method": "Quenched from the melt with the learned potential PET-MAD, and partly relaxed in r²SCAN with the channel's inner planes held. The barriers use this stack's line-up, HSE06 edges for the channel, and dielectric-dependent PBE0 edges for the vibrating glass. The channel is two mirrored halves, whose backs are capped with hydrogen and face each other across a gap.", "check_against_measurements": {"summary": "Barriers for holes were compared with 18 photoemission values from three groups, mostly of simple oxides on GaN. A change of insulator within one group's values was 0.63 eV off, against 1.03 eV for predicting no change, but among the metal oxides alone it was hardly better than predicting no change. Barriers for electrons failed the same check (1.6 eV off, no better than no change), and oxynitrides, the interface's own dipole and the other properties are unchecked.", "properties": {"barrier for holes": {"bar": "missed, with an error in a change of 0.63 eV, where 0.5 was allowed and predicting no change gives 1.03", "least_change_taken_as_resolved": "0.65 eV"}}, "failed": {"barrier for electrons": "an error in a change of 1.63 eV, against a bar of 0.50 and 1.60 for predicting no change"}}, "known_limit": "Against 12 measured cases on GaN and SiC, ten of this method's conduction edges were within about 0.8 eV, as often high as low. MgO's was about 3 eV too low, and that of an oxide of Al and Ti 1.5 eV too high. So a change in the barrier for electrons between insulators was no better than predicting none.", "caveats": ["By our own rule, a cell is partly crystallised if its cations' strongest Bragg peak is over half a perfect crystal's. Glassy ones have 0.15 to 0.4 of it, and some lie between.", "The hybrid's gaps of these glasses can miss those of real films by about 2 eV either way. Silica's is 9.9 eV against a measured 8.9 (Afanas'ev and Stesmans, 2000), and MgO's barriers on GaN are 2.3 eV for holes and 0.1 for electrons, against a measured 1.2 and 2.8 (Supardan and colleagues, 2019)."], "against_photoemission": "This very pair wasn't compared. In the check's Ga₂O₃ on GaN, the insulator's conduction edge over the channel's valence edge is 0.38 eV below one group's measured value, and the barrier for holes is within 0.1 eV of one group's measured value. This design may miss by another amount.", "quench_ps": 14.7, "partly_crystallised": false, "strongest_bragg_peak_of_the_cations": 0.264, "barriers_ev": {"electrons": 0.357, "holes": 1.361}, "r2scan_gap_at_one_k_point_ev": 2.097, "largest_force_left_ev_angstrom": 0.124, "structure_from_learned_potential": {"lattice_angstrom": [[9.567, 5.524, 0.0], [-9.567, 5.524, 0.0], [0.0, 0.0, 46.062]], "sites_fractional": [["Ga", 0.9985, 0.503, 0.6115], ["Ga", 0.1629, 0.8376, 0.6094], ["Ga", 0.999, 0.0065, 0.6084], ["Ga", 0.1654, 0.3351, 0.6083], ["Ga", 0.331, 0.6731, 0.6094], ["Ga", 0.3387, 0.1703, 0.6095], ["Ga", 0.4956, 0.5014, 0.6083], ["Ga", 0.6635, 0.8318, 0.6093], ["Ga", 0.4987, 0.0009, 0.6091], ["Ga", 0.6712, 0.3405, 0.608], ["Ga", 0.8287, 0.6699, 0.6079], ["Ga", 0.8299, 0.1679, 0.6107], ["N", 0.1635, 0.6694, 0.596], ["N", 0.3328, 0.0016, 0.5952], ["N", 0.1706, 0.1703, 0.5954], ["N", 0.33, 0.5045, 0.5957], ["N", 0.4987, 0.8351, 0.595], ["N", 0.5023, 0.3383, 0.5947], ["N", 0.6606, 0.6657, 0.5944], ["N", 0.8292, 0.0016, 0.5957], ["N", 0.6656, 0.1692, 0.5958], ["N", 0.8376, 0.5072, 0.5949], ["N", 0.9968, 0.8383, 0.5946], ["N", 0.9976, 0.3348, 0.596], ["Ga", 0.1658, 0.6667, 0.5534], ["Ga", 0.3332, 0.0001, 0.553], ["Ga", 0.1676, 0.1669, 0.5529], ["Ga", 0.333, 0.5009, 0.5529], ["Ga", 0.4998, 0.8334, 0.5529], ["Ga", 0.5003, 0.3339, 0.5527], ["Ga", 0.666, 0.6666, 0.5525], ["Ga", 0.8326, 0.0002, 0.5531], ["Ga", 0.6667, 0.1667, 0.5531], ["Ga", 0.8348, 0.5013, 0.5528], ["Ga", 0.9999, 0.834, 0.5527], ["Ga", 0.9992, 0.3337, 0.5534], ["N", 0.0, 0.5, 0.5388], ["N", 0.1667, 0.8333, 0.5388], ["N", 0.0, 0.0, 0.5388], ["N", 0.1667, 0.3333, 0.5388], ["N", 0.3333, 0.6667, 0.5388], ["N", 0.3333, 0.1667, 0.5388], ["N", 0.5, 0.5, 0.5388], ["N", 0.6667, 0.8333, 0.5388], ["N", 0.5, 0.0, 0.5388], ["N", 0.6667, 0.3333, 0.5388], ["N", 0.8333, 0.6667, 0.5388], ["N", 0.8333, 0.1667, 0.5388], ["Ga", 0.0, 0.5, 0.4964], ["Ga", 0.1667, 0.8333, 0.4964], ["Ga", 0.0, 0.0, 0.4964], ["Ga", 0.1667, 0.3333, 0.4964], ["Ga", 0.3333, 0.6667, 0.4964], ["Ga", 0.3333, 0.1667, 0.4964], ["Ga", 0.5, 0.5, 0.4964], ["Ga", 0.6667, 0.8333, 0.4964], ["Ga", 0.5, 0.0, 0.4964], ["Ga", 0.6667, 0.3333, 0.4964], ["Ga", 0.8333, 0.6667, 0.4964], ["Ga", 0.8333, 0.1667, 0.4964], ["N", 0.1667, 0.6667, 0.4825], ["N", 0.3333, 1.0, 0.4825], ["N", 0.1667, 0.1667, 0.4825], ["N", 0.3333, 0.5, 0.4825], ["N", 0.5, 0.8333, 0.4825], ["N", 0.5, 0.3333, 0.4825], ["N", 0.6667, 0.6667, 0.4825], ["N", 0.8333, 1.0, 0.4825], ["N", 0.6667, 0.1667, 0.4825], ["N", 0.8333, 0.5, 0.4825], ["N", 0.0, 0.8333, 0.4825], ["N", 1.0, 0.3333, 0.4825], ["Ga", 0.1667, 0.6667, 0.44], ["Ga", 0.3333, 1.0, 0.44], ["Ga", 0.1667, 0.1667, 0.44], ["Ga", 0.3333, 0.5, 0.44], ["Ga", 0.5, 0.8333, 0.44], ["Ga", 0.5, 0.3333, 0.44], ["Ga", 0.6667, 0.6667, 0.44], ["Ga", 0.8333, 1.0, 0.44], ["Ga", 0.6667, 0.1667, 0.44], ["Ga", 0.8333, 0.5, 0.44], ["Ga", 0.0, 0.8333, 0.44], ["Ga", 1.0, 0.3333, 0.44], ["N", 0.0, 0.5, 0.4261], ["N", 0.1667, 0.8333, 0.4261], ["N", 0.0, 0.0, 0.4261], ["N", 0.1667, 0.3333, 0.4261], ["N", 0.3333, 0.6667, 0.4261], ["N", 0.3333, 0.1667, 0.4261], ["N", 0.5, 0.5, 0.4261], ["N", 0.6667, 0.8333, 0.4261], ["N", 0.5, 0.0, 0.4261], ["N", 0.6667, 0.3333, 0.4261], ["N", 0.8333, 0.6667, 0.4261], ["N", 0.8333, 0.1667, 0.4261], ["Ga", 0.0, 0.5, 0.3836], ["Ga", 0.1667, 0.8333, 0.3836], ["Ga", 0.0, 0.0, 0.3836], ["Ga", 0.1667, 0.3333, 0.3836], ["Ga", 0.3333, 0.6667, 0.3836], ["Ga", 0.3333, 0.1667, 0.3836], ["Ga", 0.5, 0.5, 0.3836], ["Ga", 0.6667, 0.8333, 0.3836], ["Ga", 0.5, 0.0, 0.3836], ["Ga", 0.6667, 0.3333, 0.3836], ["Ga", 0.8333, 0.6667, 0.3836], ["Ga", 0.8333, 0.1667, 0.3836], ["N", 0.1667, 0.6667, 0.3697], ["N", 0.3333, 1.0, 0.3697], ["N", 0.1667, 0.1667, 0.3697], ["N", 0.3333, 0.5, 0.3697], ["N", 0.5, 0.8333, 0.3697], ["N", 0.5, 0.3333, 0.3697], ["N", 0.6667, 0.6667, 0.3697], ["N", 0.8333, 1.0, 0.3697], ["N", 0.6667, 0.1667, 0.3697], ["N", 0.8333, 0.5, 0.3697], ["N", 0.0, 0.8333, 0.3697], ["N", 1.0, 0.3333, 0.3697], ["H", 0.3333, 1.0, 0.3475], ["H", 0.1667, 0.1667, 0.3475], ["H", 0.3333, 0.5, 0.3475], ["H", 0.5, 0.8333, 0.3475], ["H", 0.6667, 0.6667, 0.3475], ["H", 0.6667, 0.1667, 0.3475], ["H", 0.8333, 0.5, 0.3475], ["H", 0.0, 0.8333, 0.3475], ["H", 1.0, 0.3333, 0.3475], ["Ga", 0.9988, 0.4942, 0.0013], ["Ga", 0.1664, 0.8291, 0.9992], ["Ga", 0.0001, 0.9985, 0.0016], ["Ga", 0.1679, 0.333, 0.0033], ["Ga", 0.3305, 0.6618, 0.999], ["Ga", 0.3326, 0.1625, 0.9998], ["Ga", 0.5012, 0.4993, 0.9989], ["Ga", 0.6632, 0.8274, 0.0012], ["Ga", 0.4958, 0.9969, 0.9992], ["Ga", 0.6665, 0.3318, 0.0003], ["Ga", 0.8323, 0.6637, 0.9995], ["Ga", 0.833, 0.1652, 0.001], ["N", 0.1657, 0.6618, 0.0141], ["N", 0.3296, 0.9963, 0.0142], ["N", 0.1677, 0.1644, 0.0146], ["N", 0.3366, 0.5007, 0.0143], ["N", 0.4961, 0.8301, 0.0132], ["N", 0.4985, 0.331, 0.0132], ["N", 0.6675, 0.6637, 0.0144], ["N", 0.8313, 0.9971, 0.0141], ["N", 0.664, 0.1628, 0.0136], ["N", 0.8331, 0.4972, 0.0144], ["N", 0.9999, 0.831, 0.0133], ["N", 0.9986, 0.3292, 0.0152], ["Ga", 0.1671, 0.6663, 0.0562], ["Ga", 0.3327, 0.9994, 0.0562], ["Ga", 0.1673, 0.1661, 0.0568], ["Ga", 0.335, 0.5014, 0.0564], ["Ga", 0.4991, 0.833, 0.0559], ["Ga", 0.4997, 0.3334, 0.0559], ["Ga", 0.667, 0.666, 0.0563], ["Ga", 0.833, 0.9996, 0.0565], ["Ga", 0.6659, 0.166, 0.0561], ["Ga", 0.8333, 0.4998, 0.0564], ["Ga", 0.0002, 0.8325, 0.056], ["Ga", 0.9995, 0.333, 0.0571], ["N", 0.0, 0.5, 0.0703], ["N", 0.1667, 0.8333, 0.0703], ["N", 0.0, 0.0, 0.0703], ["N", 0.1667, 0.3333, 0.0703], ["N", 0.3333, 0.6667, 0.0703], ["N", 0.3333, 0.1667, 0.0703], ["N", 0.5, 0.5, 0.0703], ["N", 0.6667, 0.8333, 0.0703], ["N", 0.5, 0.0, 0.0703], ["N", 0.6667, 0.3333, 0.0703], ["N", 0.8333, 0.6667, 0.0703], ["N", 0.8333, 0.1667, 0.0703], ["Ga", 0.0, 0.5, 0.1128], ["Ga", 0.1667, 0.8333, 0.1128], ["Ga", 0.0, 0.0, 0.1128], ["Ga", 0.1667, 0.3333, 0.1128], ["Ga", 0.3333, 0.6667, 0.1128], ["Ga", 0.3333, 0.1667, 0.1128], ["Ga", 0.5, 0.5, 0.1128], ["Ga", 0.6667, 0.8333, 0.1128], ["Ga", 0.5, 0.0, 0.1128], ["Ga", 0.6667, 0.3333, 0.1128], ["Ga", 0.8333, 0.6667, 0.1128], ["Ga", 0.8333, 0.1667, 0.1128], ["N", 0.1667, 0.6667, 0.1267], ["N", 0.3333, 1.0, 0.1267], ["N", 0.1667, 0.1667, 0.1267], ["N", 0.3333, 0.5, 0.1267], ["N", 0.5, 0.8333, 0.1267], ["N", 0.5, 0.3333, 0.1267], ["N", 0.6667, 0.6667, 0.1267], ["N", 0.8333, 1.0, 0.1267], ["N", 0.6667, 0.1667, 0.1267], ["N", 0.8333, 0.5, 0.1267], ["N", 0.0, 0.8333, 0.1267], ["N", 1.0, 0.3333, 0.1267], ["Ga", 0.1667, 0.6667, 0.1692], ["Ga", 0.3333, 1.0, 0.1692], ["Ga", 0.1667, 0.1667, 0.1692], ["Ga", 0.3333, 0.5, 0.1692], ["Ga", 0.5, 0.8333, 0.1692], ["Ga", 0.5, 0.3333, 0.1692], ["Ga", 0.6667, 0.6667, 0.1692], ["Ga", 0.8333, 1.0, 0.1692], ["Ga", 0.6667, 0.1667, 0.1692], ["Ga", 0.8333, 0.5, 0.1692], ["Ga", 0.0, 0.8333, 0.1692], ["Ga", 1.0, 0.3333, 0.1692], ["N", 0.0, 0.5, 0.183], ["N", 0.1667, 0.8333, 0.183], ["N", 0.0, 0.0, 0.183], ["N", 0.1667, 0.3333, 0.183], ["N", 0.3333, 0.6667, 0.183], ["N", 0.3333, 0.1667, 0.183], ["N", 0.5, 0.5, 0.183], ["N", 0.6667, 0.8333, 0.183], ["N", 0.5, 0.0, 0.183], ["N", 0.6667, 0.3333, 0.183], ["N", 0.8333, 0.6667, 0.183], ["N", 0.8333, 0.1667, 0.183], ["Ga", 0.0, 0.5, 0.2255], ["Ga", 0.1667, 0.8333, 0.2255], ["Ga", 0.0, 0.0, 0.2255], ["Ga", 0.1667, 0.3333, 0.2255], ["Ga", 0.3333, 0.6667, 0.2255], ["Ga", 0.3333, 0.1667, 0.2255], ["Ga", 0.5, 0.5, 0.2255], ["Ga", 0.6667, 0.8333, 0.2255], ["Ga", 0.5, 0.0, 0.2255], ["Ga", 0.6667, 0.3333, 0.2255], ["Ga", 0.8333, 0.6667, 0.2255], ["Ga", 0.8333, 0.1667, 0.2255], ["N", 0.1667, 0.6667, 0.2394], ["N", 0.3333, 1.0, 0.2394], ["N", 0.1667, 0.1667, 0.2394], ["N", 0.3333, 0.5, 0.2394], ["N", 0.5, 0.8333, 0.2394], ["N", 0.5, 0.3333, 0.2394], ["N", 0.6667, 0.6667, 0.2394], ["N", 0.8333, 1.0, 0.2394], ["N", 0.6667, 0.1667, 0.2394], ["N", 0.8333, 0.5, 0.2394], ["N", 0.0, 0.8333, 0.2394], ["N", 1.0, 0.3333, 0.2394], ["H", 0.3333, 1.0, 0.2616], ["H", 0.1667, 0.1667, 0.2616], ["H", 0.3333, 0.5, 0.2616], ["H", 0.5, 0.8333, 0.2616], ["H", 0.6667, 0.6667, 0.2616], ["H", 0.6667, 0.1667, 0.2616], ["H", 0.8333, 0.5, 0.2616], ["H", 0.0, 0.8333, 0.2616], ["H", 1.0, 0.3333, 0.2616], ["O", 0.7071, 0.5972, 0.8114], ["O", 0.1767, 0.3351, 0.9635], ["O", 0.8733, 0.2281, 0.8373], ["O", 0.6277, 0.6202, 0.9121], ["O", 0.1578, 0.3589, 0.7505], ["O", 0.7716, 0.9617, 0.8094], ["O", 0.6186, 0.448, 0.8613], ["Ga", 0.7007, 0.7087, 0.6767], ["Ga", 0.4127, 0.9981, 0.8248], ["O", 0.566, 0.7131, 0.7871], ["Ga", 0.5135, 0.6697, 0.9354], ["O", 0.4856, 0.8131, 0.9172], ["Ga", 0.4633, 0.1295, 0.9346], ["O", 0.9316, 0.5592, 0.8537], ["O", 0.637, 0.5225, 0.6939], ["O", 0.8394, 0.1774, 0.651], ["Ga", 0.9054, 0.8976, 0.8868], ["O", 0.6498, 0.9884, 0.8608], ["O", 0.2204, 0.6449, 0.7498], ["Ga", 0.493, 0.2669, 0.8741], ["Ga", 0.1514, 0.1996, 0.8752], ["Ga", 0.0722, 0.5572, 0.7753], ["Ga", 0.2224, 0.1495, 0.7114], ["Ga", 0.4183, 0.0668, 0.6725], ["O", 0.6337, 0.8037, 0.6489], ["O", 0.452, 0.5446, 0.7414], ["O", 0.6549, 0.1379, 0.9151], ["Ga", 0.8199, 0.7034, 0.7818], ["O", 0.3701, 0.3282, 0.6992], ["O", 0.1339, 0.5023, 0.8081], ["O", 0.7016, 0.3725, 0.6473], ["O", 0.2615, 0.5294, 0.6943], ["O", 0.9182, 0.3674, 0.7626], ["O", 0.1487, 0.8524, 0.6486], ["Ga", 0.5261, 0.4394, 0.7259], ["Ga", 0.1702, 0.1733, 0.9457], ["Ga", 0.8261, 0.9939, 0.9477], ["Ga", 0.576, 0.8864, 0.7947], ["Ga", 0.9313, 0.0227, 0.7878], ["O", 0.9771, 0.3187, 0.6941], ["O", 0.4582, 0.9902, 0.9602], ["O", 0.5236, 0.2969, 0.9138], ["Hf", 0.9518, 0.2348, 0.7337], ["O", 0.4792, 0.5945, 0.8492], ["O", 0.3101, 0.0414, 0.7965], ["Ga", 0.8177, 0.0351, 0.846], ["Ga", 0.2229, 0.9592, 0.8821], ["O", 0.059, 0.9042, 0.9016], ["Ga", 0.237, 0.2946, 0.7774], ["O", 0.5354, 0.1623, 0.8486], ["O", 0.3251, 0.6475, 0.9579], ["O", 0.4779, 0.4802, 0.6491], ["O", 0.0637, 0.1526, 0.7038], ["Ga", 0.3237, 0.8192, 0.9359], ["Ga", 0.0576, 0.3296, 0.8236], ["Ga", 0.1574, 0.6023, 0.6731], ["O", 0.2935, 0.1558, 0.8728], ["O", 0.4206, 0.0121, 0.7453], ["O", 0.0007, 0.0258, 0.9611], ["O", 0.2013, 0.6123, 0.8629], ["Hf", 0.1639, 0.4577, 0.9319], ["O", 0.3169, 0.154, 0.959], ["O", 0.266, 0.0175, 0.6983], ["O", 0.9009, 0.0585, 0.7521], ["Ga", 0.026, 0.5451, 0.8836], ["O", 0.7423, 0.1629, 0.7183], ["Ga", 0.7641, 0.3935, 0.7667], ["O", 0.4954, 0.9825, 0.6493], ["O", 0.2523, 0.8878, 0.8487], ["O", 0.4337, 0.8929, 0.7007], ["Ga", 0.4974, 0.822, 0.6698], ["O", 0.999, 0.497, 0.6518], ["Ga", 0.0008, 0.1845, 0.6679], ["O", 0.6685, 0.3306, 0.9601], ["O", 0.5936, 0.8949, 0.7534], ["Ga", 0.2637, 0.8663, 0.7208], ["Ga", 0.2787, 0.5324, 0.7342], ["Ga", 0.6652, 0.496, 0.9359], ["O", 0.8355, 0.1626, 0.9602], ["O", 0.2727, 0.1818, 0.7516], ["O", 0.1805, 0.3539, 0.8546], ["O", 0.75, 0.6949, 0.7456], ["O", 0.7843, 0.7748, 0.8614], ["O", 0.1116, 0.8378, 0.7448], ["Ga", 0.6282, 0.9702, 0.8995], ["Ga", 0.6048, 0.7378, 0.7421], ["O", 0.8382, 0.6444, 0.9598], ["Ga", 0.5458, 0.3603, 0.6671], ["O", 0.4045, 0.8237, 0.8164], ["O", 0.585, 0.0674, 0.8004], ["O", 0.9943, 0.4718, 0.9608], ["O", 0.3453, 0.9713, 0.9111], ["Ga", 0.6302, 0.619, 0.8724], ["O", 0.3921, 0.1909, 0.6483], ["O", 0.3339, 0.5303, 0.9075], ["O", 0.1347, 0.6463, 0.9166], ["O", 0.972, 0.8779, 0.7923], ["O", 0.1401, 0.2448, 0.913], ["O", 0.1576, 0.792, 0.96], ["O", 0.3263, 0.6856, 0.6504], ["O", 0.8469, 0.4735, 0.709], ["O", 0.6711, 0.8315, 0.9612], ["Ga", 0.2193, 0.7078, 0.8289], ["O", 0.892, 0.5882, 0.7654], ["O", 0.3861, 0.3854, 0.8005], ["O", 0.1199, 0.7047, 0.7003], ["O", 0.8242, 0.7091, 0.6466], ["O", 0.9816, 0.0562, 0.8616], ["O", 0.1111, 0.718, 0.7997], ["O", 0.0791, 0.1951, 0.8019], ["Ga", 0.5147, 0.5617, 0.8095], ["Hf", 0.9351, 0.6715, 0.7209], ["Ga", 0.7694, 0.5034, 0.8354], ["Ga", 0.1428, 0.8836, 0.7836], ["Ga", 0.698, 0.2009, 0.8265], ["Ga", 0.3114, 0.5331, 0.8677], ["O", 0.5704, 0.2243, 0.6905], ["O", 0.987, 0.3793, 0.9058], ["Ga", 0.9968, 0.857, 0.6615], ["Ga", 0.5738, 0.0121, 0.728], ["O", 0.5962, 0.7621, 0.701], ["O", 0.9987, 0.0207, 0.6491], ["Hf", 0.7951, 0.3142, 0.6814], ["O", 0.1661, 0.3227, 0.649], ["O", 0.7408, 0.3668, 0.8079], ["O", 0.8327, 0.4977, 0.9177], ["O", 0.5254, 0.5231, 0.9594], ["Ga", 0.9923, 0.6385, 0.9426], ["Ga", 0.4173, 0.1532, 0.7644], ["O", 0.8001, 0.9642, 0.909], ["Ga", 0.3202, 0.4287, 0.672], ["O", 0.8964, 0.7964, 0.6961], ["O", 0.5767, 0.335, 0.754], ["Hf", 0.8099, 0.3081, 0.9327]]}, "structure_after_r2scan": {"lattice_angstrom": [[9.567, 5.524, 0.0], [-9.567, 5.524, 0.0], [0.0, 0.0, 46.062]], "sites_fractional": [["Ga", 0.0008, 0.5025, 0.6113], ["Ga", 0.1642, 0.8372, 0.6091], ["Ga", 0.0002, 0.0057, 0.6084], ["Ga", 0.1671, 0.3345, 0.6083], ["Ga", 0.3326, 0.6728, 0.6094], ["Ga", 0.3404, 0.1697, 0.6093], ["Ga", 0.4971, 0.5006, 0.6082], ["Ga", 0.6651, 0.8312, 0.6093], ["Ga", 0.5001, 0.0001, 0.609], ["Ga", 0.6729, 0.3401, 0.6078], ["Ga", 0.8304, 0.6695, 0.6078], ["Ga", 0.8315, 0.1675, 0.6105], ["N", 0.1654, 0.6693, 0.5959], ["N", 0.3345, 0.0012, 0.5951], ["N", 0.172, 0.1697, 0.5954], ["N", 0.3315, 0.5041, 0.5958], ["N", 0.5003, 0.8345, 0.595], ["N", 0.5039, 0.338, 0.5946], ["N", 0.6621, 0.6652, 0.5944], ["N", 0.8306, 0.0011, 0.5957], ["N", 0.667, 0.1688, 0.5957], ["N", 0.8395, 0.507, 0.5949], ["N", 0.998, 0.8379, 0.5945], ["N", 0.9996, 0.3345, 0.5959], ["Ga", 0.166, 0.6667, 0.5534], ["Ga", 0.3335, 0.0001, 0.553], ["Ga", 0.1678, 0.1669, 0.5529], ["Ga", 0.3331, 0.5009, 0.553], ["Ga", 0.5, 0.8334, 0.5529], ["Ga", 0.5006, 0.3339, 0.5526], ["Ga", 0.6661, 0.6665, 0.5525], ["Ga", 0.8327, 0.0002, 0.5532], ["Ga", 0.6669, 0.1667, 0.5531], ["Ga", 0.8351, 0.5014, 0.5528], ["Ga", 1.0, 0.8341, 0.5527], ["Ga", 0.9996, 0.3337, 0.5534], ["N", 0.0, 0.5, 0.5388], ["N", 0.1667, 0.8333, 0.5388], ["N", 0.0, 0.0, 0.5388], ["N", 0.1667, 0.3333, 0.5388], ["N", 0.3333, 0.6667, 0.5388], ["N", 0.3333, 0.1667, 0.5388], ["N", 0.5, 0.5, 0.5388], ["N", 0.6667, 0.8333, 0.5388], ["N", 0.5, 0.0, 0.5388], ["N", 0.6667, 0.3333, 0.5388], ["N", 0.8333, 0.6667, 0.5388], ["N", 0.8333, 0.1667, 0.5388], ["Ga", 0.0, 0.5, 0.4964], ["Ga", 0.1667, 0.8333, 0.4964], ["Ga", 0.0, 0.0, 0.4964], ["Ga", 0.1667, 0.3333, 0.4964], ["Ga", 0.3333, 0.6667, 0.4964], ["Ga", 0.3333, 0.1667, 0.4964], ["Ga", 0.5, 0.5, 0.4964], ["Ga", 0.6667, 0.8333, 0.4964], ["Ga", 0.5, 0.0, 0.4964], ["Ga", 0.6667, 0.3333, 0.4964], ["Ga", 0.8333, 0.6667, 0.4964], ["Ga", 0.8333, 0.1667, 0.4964], ["N", 0.1667, 0.6667, 0.4825], ["N", 0.3333, 1.0, 0.4825], ["N", 0.1667, 0.1667, 0.4825], ["N", 0.3333, 0.5, 0.4825], ["N", 0.5, 0.8333, 0.4825], ["N", 0.5, 0.3333, 0.4825], ["N", 0.6667, 0.6667, 0.4825], ["N", 0.8333, 1.0, 0.4825], ["N", 0.6667, 0.1667, 0.4825], ["N", 0.8333, 0.5, 0.4825], ["N", 0.0, 0.8333, 0.4825], ["N", 1.0, 0.3333, 0.4825], ["Ga", 0.1667, 0.6667, 0.44], ["Ga", 0.3333, 1.0, 0.44], ["Ga", 0.1667, 0.1667, 0.44], ["Ga", 0.3333, 0.5, 0.44], ["Ga", 0.5, 0.8333, 0.44], ["Ga", 0.5, 0.3333, 0.44], ["Ga", 0.6667, 0.6667, 0.44], ["Ga", 0.8333, 1.0, 0.44], ["Ga", 0.6667, 0.1667, 0.44], ["Ga", 0.8333, 0.5, 0.44], ["Ga", 0.0, 0.8333, 0.44], ["Ga", 1.0, 0.3333, 0.44], ["N", 0.0, 0.5, 0.4261], ["N", 0.1667, 0.8333, 0.4261], ["N", 0.0, 0.0, 0.4261], ["N", 0.1667, 0.3333, 0.4261], ["N", 0.3333, 0.6667, 0.4261], ["N", 0.3333, 0.1667, 0.4261], ["N", 0.5, 0.5, 0.4261], ["N", 0.6667, 0.8333, 0.4261], ["N", 0.5, 0.0, 0.4261], ["N", 0.6667, 0.3333, 0.4261], ["N", 0.8333, 0.6667, 0.4261], ["N", 0.8333, 0.1667, 0.4261], ["Ga", 0.0, 0.5, 0.3836], ["Ga", 0.1667, 0.8333, 0.3836], ["Ga", 0.0, 0.0, 0.3836], ["Ga", 0.1667, 0.3333, 0.3836], ["Ga", 0.3333, 0.6667, 0.3836], ["Ga", 0.3333, 0.1667, 0.3836], ["Ga", 0.5, 0.5, 0.3836], ["Ga", 0.6667, 0.8333, 0.3836], ["Ga", 0.5, 0.0, 0.3836], ["Ga", 0.6667, 0.3333, 0.3836], ["Ga", 0.8333, 0.6667, 0.3836], ["Ga", 0.8333, 0.1667, 0.3836], ["N", 0.1667, 0.6667, 0.3697], ["N", 0.3333, 1.0, 0.3697], ["N", 0.1667, 0.1667, 0.3697], ["N", 0.3333, 0.5, 0.3697], ["N", 0.5, 0.8333, 0.3697], ["N", 0.5, 0.3333, 0.3697], ["N", 0.6667, 0.6667, 0.3697], ["N", 0.8333, 1.0, 0.3697], ["N", 0.6667, 0.1667, 0.3697], ["N", 0.8333, 0.5, 0.3697], ["N", 0.0, 0.8333, 0.3697], ["N", 1.0, 0.3333, 0.3697], ["H", 0.3333, 1.0, 0.3475], ["H", 0.1667, 0.1667, 0.3475], ["H", 0.3333, 0.5, 0.3475], ["H", 0.5, 0.8333, 0.3475], ["H", 0.6667, 0.6667, 0.3475], ["H", 0.6667, 0.1667, 0.3475], ["H", 0.8333, 0.5, 0.3475], ["H", 0.0, 0.8333, 0.3475], ["H", 1.0, 0.3333, 0.3475], ["Ga", 0.9997, 0.4946, 0.0012], ["Ga", 0.1673, 0.8292, 0.9991], ["Ga", 0.0006, 0.9986, 0.0015], ["Ga", 0.1686, 0.3336, 0.0032], ["Ga", 0.3311, 0.6622, 0.999], ["Ga", 0.3332, 0.1629, 0.9999], ["Ga", 0.5021, 0.4997, 0.9989], ["Ga", 0.6636, 0.8274, 0.001], ["Ga", 0.4964, 0.9974, 0.999], ["Ga", 0.668, 0.333, 0.0002], ["Ga", 0.8334, 0.6643, 0.9994], ["Ga", 0.8336, 0.1656, 0.0007], ["N", 0.1666, 0.6622, 0.0141], ["N", 0.3307, 0.9967, 0.014], ["N", 0.1683, 0.1649, 0.0144], ["N", 0.3374, 0.5011, 0.0142], ["N", 0.497, 0.8307, 0.0131], ["N", 0.4994, 0.3313, 0.0131], ["N", 0.6684, 0.6641, 0.0143], ["N", 0.8319, 0.9975, 0.0139], ["N", 0.6649, 0.1635, 0.0133], ["N", 0.8345, 0.4981, 0.0143], ["N", 0.001, 0.8316, 0.0132], ["N", 0.9992, 0.3293, 0.0151], ["Ga", 0.1671, 0.6663, 0.0562], ["Ga", 0.3327, 0.9994, 0.0562], ["Ga", 0.1674, 0.1662, 0.0568], ["Ga", 0.335, 0.5014, 0.0564], ["Ga", 0.4991, 0.8331, 0.0559], ["Ga", 0.4998, 0.3334, 0.0559], ["Ga", 0.6671, 0.6661, 0.0563], ["Ga", 0.833, 0.9997, 0.0565], ["Ga", 0.6659, 0.1661, 0.056], ["Ga", 0.8335, 0.5, 0.0564], ["Ga", 0.0002, 0.8325, 0.056], ["Ga", 0.9995, 0.333, 0.0571], ["N", 0.0, 0.5, 0.0703], ["N", 0.1667, 0.8333, 0.0703], ["N", 0.0, 0.0, 0.0703], ["N", 0.1667, 0.3333, 0.0703], ["N", 0.3333, 0.6667, 0.0703], ["N", 0.3333, 0.1667, 0.0703], ["N", 0.5, 0.5, 0.0703], ["N", 0.6667, 0.8333, 0.0703], ["N", 0.5, 0.0, 0.0703], ["N", 0.6667, 0.3333, 0.0703], ["N", 0.8333, 0.6667, 0.0703], ["N", 0.8333, 0.1667, 0.0703], ["Ga", 0.0, 0.5, 0.1128], ["Ga", 0.1667, 0.8333, 0.1128], ["Ga", 0.0, 0.0, 0.1128], ["Ga", 0.1667, 0.3333, 0.1128], ["Ga", 0.3333, 0.6667, 0.1128], ["Ga", 0.3333, 0.1667, 0.1128], ["Ga", 0.5, 0.5, 0.1128], ["Ga", 0.6667, 0.8333, 0.1128], ["Ga", 0.5, 0.0, 0.1128], ["Ga", 0.6667, 0.3333, 0.1128], ["Ga", 0.8333, 0.6667, 0.1128], ["Ga", 0.8333, 0.1667, 0.1128], ["N", 0.1667, 0.6667, 0.1267], ["N", 0.3333, 1.0, 0.1267], ["N", 0.1667, 0.1667, 0.1267], ["N", 0.3333, 0.5, 0.1267], ["N", 0.5, 0.8333, 0.1267], ["N", 0.5, 0.3333, 0.1267], ["N", 0.6667, 0.6667, 0.1267], ["N", 0.8333, 1.0, 0.1267], ["N", 0.6667, 0.1667, 0.1267], ["N", 0.8333, 0.5, 0.1267], ["N", 0.0, 0.8333, 0.1267], ["N", 1.0, 0.3333, 0.1267], ["Ga", 0.1667, 0.6667, 0.1692], ["Ga", 0.3333, 1.0, 0.1692], ["Ga", 0.1667, 0.1667, 0.1692], ["Ga", 0.3333, 0.5, 0.1692], ["Ga", 0.5, 0.8333, 0.1692], ["Ga", 0.5, 0.3333, 0.1692], ["Ga", 0.6667, 0.6667, 0.1692], ["Ga", 0.8333, 1.0, 0.1692], ["Ga", 0.6667, 0.1667, 0.1692], ["Ga", 0.8333, 0.5, 0.1692], ["Ga", 0.0, 0.8333, 0.1692], ["Ga", 1.0, 0.3333, 0.1692], ["N", 0.0, 0.5, 0.183], ["N", 0.1667, 0.8333, 0.183], ["N", 0.0, 0.0, 0.183], ["N", 0.1667, 0.3333, 0.183], ["N", 0.3333, 0.6667, 0.183], ["N", 0.3333, 0.1667, 0.183], ["N", 0.5, 0.5, 0.183], ["N", 0.6667, 0.8333, 0.183], ["N", 0.5, 0.0, 0.183], ["N", 0.6667, 0.3333, 0.183], ["N", 0.8333, 0.6667, 0.183], ["N", 0.8333, 0.1667, 0.183], ["Ga", 0.0, 0.5, 0.2255], ["Ga", 0.1667, 0.8333, 0.2255], ["Ga", 0.0, 0.0, 0.2255], ["Ga", 0.1667, 0.3333, 0.2255], ["Ga", 0.3333, 0.6667, 0.2255], ["Ga", 0.3333, 0.1667, 0.2255], ["Ga", 0.5, 0.5, 0.2255], ["Ga", 0.6667, 0.8333, 0.2255], ["Ga", 0.5, 0.0, 0.2255], ["Ga", 0.6667, 0.3333, 0.2255], ["Ga", 0.8333, 0.6667, 0.2255], ["Ga", 0.8333, 0.1667, 0.2255], ["N", 0.1667, 0.6667, 0.2394], ["N", 0.3333, 1.0, 0.2394], ["N", 0.1667, 0.1667, 0.2394], ["N", 0.3333, 0.5, 0.2394], ["N", 0.5, 0.8333, 0.2394], ["N", 0.5, 0.3333, 0.2394], ["N", 0.6667, 0.6667, 0.2394], ["N", 0.8333, 1.0, 0.2394], ["N", 0.6667, 0.1667, 0.2394], ["N", 0.8333, 0.5, 0.2394], ["N", 0.0, 0.8333, 0.2394], ["N", 1.0, 0.3333, 0.2394], ["H", 0.3333, 1.0, 0.2616], ["H", 0.1667, 0.1667, 0.2616], ["H", 0.3333, 0.5, 0.2616], ["H", 0.5, 0.8333, 0.2616], ["H", 0.6667, 0.6667, 0.2616], ["H", 0.6667, 0.1667, 0.2616], ["H", 0.8333, 0.5, 0.2616], ["H", 0.0, 0.8333, 0.2616], ["H", 1.0, 0.3333, 0.2616], ["O", 0.7085, 0.5914, 0.8114], ["O", 0.1767, 0.3346, 0.9633], ["O", 0.8756, 0.2219, 0.8372], ["O", 0.6308, 0.6196, 0.912], ["O", 0.1605, 0.3546, 0.7501], ["O", 0.7737, 0.9585, 0.809], ["O", 0.6197, 0.4432, 0.8614], ["Ga", 0.7044, 0.7082, 0.6769], ["Ga", 0.4151, 0.9939, 0.8249], ["O", 0.5684, 0.7093, 0.7874], ["Ga", 0.5165, 0.6696, 0.9353], ["O", 0.488, 0.8121, 0.9169], ["Ga", 0.4557, 0.126, 0.9348], ["O", 0.9333, 0.5592, 0.8539], ["O", 0.6395, 0.5213, 0.6939], ["O", 0.8424, 0.1777, 0.6507], ["Ga", 0.9051, 0.8925, 0.887], ["O", 0.6516, 0.9858, 0.8604], ["O", 0.221, 0.6396, 0.7499], ["Ga", 0.494, 0.2613, 0.8743], ["Ga", 0.1521, 0.1944, 0.8751], ["Ga", 0.0742, 0.5531, 0.7756], ["Ga", 0.2262, 0.1476, 0.7118], ["Ga", 0.4212, 0.066, 0.6722], ["O", 0.6347, 0.8017, 0.6488], ["O", 0.4554, 0.5437, 0.741], ["O", 0.6607, 0.1391, 0.9138], ["Ga", 0.8223, 0.6998, 0.782], ["O", 0.3739, 0.326, 0.6994], ["O", 0.1355, 0.4969, 0.808], ["O", 0.7046, 0.3723, 0.6471], ["O", 0.2648, 0.5277, 0.6944], ["O", 0.9204, 0.3642, 0.7623], ["O", 0.1503, 0.8525, 0.6481], ["Ga", 0.53, 0.4385, 0.7261], ["Ga", 0.1692, 0.173, 0.9458], ["Ga", 0.8269, 0.9935, 0.9475], ["Ga", 0.5777, 0.8822, 0.7948], ["Ga", 0.9337, 0.0192, 0.7876], ["O", 0.9797, 0.316, 0.6942], ["O", 0.4605, 0.9906, 0.9597], ["O", 0.5241, 0.2921, 0.9137], ["Hf", 0.9541, 0.23, 0.7336], ["O", 0.4793, 0.5879, 0.8493], ["O", 0.3132, 0.0368, 0.7965], ["Ga", 0.819, 0.0281, 0.8459], ["Ga", 0.2226, 0.9539, 0.8819], ["O", 0.0572, 0.8936, 0.9009], ["Ga", 0.2391, 0.2909, 0.7773], ["O", 0.5365, 0.1588, 0.8485], ["O", 0.3264, 0.6481, 0.9578], ["O", 0.4788, 0.477, 0.6489], ["O", 0.0677, 0.1508, 0.7038], ["Ga", 0.3258, 0.8177, 0.9358], ["Ga", 0.0594, 0.3248, 0.8238], ["Ga", 0.1604, 0.6004, 0.6733], ["O", 0.2941, 0.1503, 0.8727], ["O", 0.4242, 0.0132, 0.7447], ["O", 0.0007, 0.0249, 0.9609], ["O", 0.2001, 0.6053, 0.8627], ["Hf", 0.1659, 0.4591, 0.9321], ["O", 0.3163, 0.153, 0.9589], ["O", 0.2684, 0.016, 0.6978], ["O", 0.9037, 0.0527, 0.7516], ["Ga", 0.0265, 0.5429, 0.8837], ["O", 0.7453, 0.1587, 0.718], ["Ga", 0.7667, 0.3899, 0.7672], ["O", 0.4966, 0.9803, 0.6492], ["O", 0.2543, 0.8832, 0.8487], ["O", 0.4368, 0.8903, 0.7009], ["Ga", 0.4998, 0.8202, 0.67], ["O", 0.0035, 0.4965, 0.6515], ["Ga", 0.0035, 0.1835, 0.6681], ["O", 0.6732, 0.3351, 0.96], ["O", 0.5951, 0.8921, 0.7536], ["Ga", 0.2671, 0.8668, 0.7205], ["Ga", 0.2809, 0.5292, 0.7343], ["Ga", 0.6704, 0.4991, 0.9363], ["O", 0.8358, 0.1626, 0.9598], ["O", 0.2757, 0.1785, 0.7517], ["O", 0.1836, 0.3489, 0.8543], ["O", 0.7527, 0.6927, 0.7458], ["O", 0.7821, 0.7731, 0.8612], ["O", 0.1157, 0.837, 0.7448], ["Ga", 0.6312, 0.9697, 0.8992], ["Ga", 0.6082, 0.7366, 0.7423], ["O", 0.8406, 0.6458, 0.9597], ["Ga", 0.5484, 0.3589, 0.6672], ["O", 0.4058, 0.819, 0.8162], ["O", 0.5877, 0.0636, 0.8005], ["O", 0.9965, 0.473, 0.9606], ["O", 0.346, 0.9683, 0.9107], ["Ga", 0.6311, 0.6143, 0.8724], ["O", 0.3961, 0.1898, 0.6479], ["O", 0.3352, 0.5284, 0.9076], ["O", 0.1377, 0.6462, 0.9164], ["O", 0.9744, 0.8745, 0.7919], ["O", 0.1401, 0.2407, 0.9126], ["O", 0.1599, 0.793, 0.9598], ["O", 0.3281, 0.6857, 0.6503], ["O", 0.8525, 0.4738, 0.7083], ["O", 0.6722, 0.8308, 0.9609], ["Ga", 0.2211, 0.7044, 0.8291], ["O", 0.8938, 0.5845, 0.7654], ["O", 0.3915, 0.3826, 0.7994], ["O", 0.1237, 0.7046, 0.7001], ["O", 0.8264, 0.7095, 0.6464], ["O", 0.9837, 0.0499, 0.8613], ["O", 0.1138, 0.7145, 0.7997], ["O", 0.081, 0.1921, 0.8015], ["Ga", 0.5171, 0.5577, 0.8097], ["Hf", 0.9386, 0.6698, 0.7212], ["Ga", 0.7702, 0.498, 0.8356], ["Ga", 0.1452, 0.8803, 0.7838], ["Ga", 0.7001, 0.1952, 0.827], ["Ga", 0.3115, 0.5279, 0.8679], ["O", 0.5738, 0.2226, 0.6902], ["O", 0.989, 0.3785, 0.9058], ["Ga", 0.9994, 0.8568, 0.6617], ["Ga", 0.5766, 0.0099, 0.7283], ["O", 0.6019, 0.763, 0.7012], ["O", 0.9986, 0.0191, 0.649], ["Hf", 0.7979, 0.3133, 0.6813], ["O", 0.1691, 0.3213, 0.649], ["O", 0.7444, 0.362, 0.8082], ["O", 0.8355, 0.4988, 0.9172], ["O", 0.5264, 0.5228, 0.9592], ["Ga", 0.9951, 0.6395, 0.9425], ["Ga", 0.421, 0.1519, 0.7649], ["O", 0.8023, 0.9621, 0.9088], ["Ga", 0.3226, 0.4262, 0.6722], ["O", 0.9004, 0.7948, 0.6962], ["O", 0.5808, 0.3326, 0.7538], ["Hf", 0.8099, 0.3073, 0.9325]]}, "definitions": "The barrier for holes is the channel's valence edge less the insulator's, and that for electrons is the insulator's conduction edge less the channel's. By our own rule, the glass's valence edge passes over one filled level for every 20 anions, which in oxides usually puts it 0.2 to 0.7 eV under the highest, and with nitrogen can put it further. Its conduction edge passes over up to as many empty levels that are spread over fewer than ten atoms.", "run_times": ["r²SCAN and HSE06 on the channel's crystal (4 atoms): 11 s on 16 vCPUs (Intel Xeon).", "melt, quench and vibrations of the glass with PET-MAD, 6 runs (120 atoms): 2,593 to 2,874 s each on 4 vCPUs (AMD EPYC).", "r²SCAN relaxation of the glass in the DFT code, 6 runs (120 atoms): 208 to 909 s each on 16 vCPUs (AMD EPYC, Intel Xeon).", "levels of the glass in the DFT code, once with HSE06 and twice with dielectric-dependent PBE0, 6 runs (120 atoms): 415 to 1,217 s each on 16 vCPUs (AMD EPYC, Intel Xeon).", "melt and quench of the insulator on the channel with PET-MAD, 10 runs (302 atoms): 1,265 to 1,930 s each on 16 vCPUs (AMD EPYC).", "r²SCAN relaxation of the stack in the DFT code, 10 runs (392 atoms): 365 to 1,472 s each on 16 vCPUs (AMD EPYC, Intel Xeon)."]}